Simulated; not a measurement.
{"formula": "SrSiO3", "space_group": "P-1", "property": "point defect", "of": {"defect": "Si vacancy", "site": ["Si", "2i", 0.3849, 0.6636, 0.7071]}, "method": {"name": "r²SCAN supercell at one k-point, searched from several starting structures in PBEsol, corrected for its size, and set against HSE06's band edges", "program": "VASP 6.6.1, with our DFT code for the band edges and the permittivity, and pydefect 0.10.1 for the correction", "known_error": "This sort of defect wasn't checked systematically, but donors' levels deeper than 0.1 eV were 0.4 eV from measured ones on average, and anion vacancies' 0.6 eV; formation energies were 0.5 eV off for Schottky and Frenkel pairs, nearly all in halides, and a like calculation of neutral oxygen vacancies was 0.8 eV off."}, "notes": ["At a charge of −2 or above, the vacancy's holes can bond the anions around it in many ways. So further starting structures brought those anions together, or moved one towards the empty site. The most promising new structures, if any, were also relaxed in r²SCAN, and count where it finds them clearly lower. A still lower one isn't ruled out.", "The remaining notes are on the crystal's structure and ground state.", "A real form can lie above another if it is made at high pressure or temperature. DFT can also misrank two forms, as r²SCAN puts rutile above anatase, and hcp Co above bcc.", "The gap in r²SCAN is typically 20 to 30% too narrow, by our tests."], "caution": "Some of these results are doubtful; see the notes after them.", "structure": {"cell": {"a": 6.944, "b": 6.957, "c": 9.705, "alpha": 69.54, "beta": 83.24, "gamma": 75.49}, "sites": [["Sr", "2i", 0.0789, 0.4124, 0.3373], ["Sr", "2i", 0.2402, 0.251, 0.9976], ["Sr", "2i", 0.4127, 0.7704, 0.349], ["Si", "2i", 0.0445, 0.0179, 0.7044], ["Si", "2i", 0.2691, 0.7698, 0.9786], ["Si", "2i", 0.3849, 0.6636, 0.7071], ["O", "2i", 0.0318, 0.7413, 0.3943], ["O", "2i", 0.1335, 0.6034, 0.0554], ["O", "2i", 0.1363, 0.1009, 0.2611], ["O", "2i", 0.1373, 0.9937, 0.862], ["O", "2i", 0.2342, 0.8939, 0.622], ["O", "2i", 0.2731, 0.4756, 0.7377], ["O", "2i", 0.3822, 0.8371, 0.0824], ["O", "2i", 0.4254, 0.3718, 0.4004], ["O", "2i", 0.4403, 0.6866, 0.8612]], "relaxed_in": "r²SCAN", "starting_structure": "a calculated one from the Materials Project"}, "values": {"host_band_gap_eV": 6.19, "stable_charges": [2, 1, 0, -1, -2, -4], "further_charges_may_be_stable": true, "transition_levels": [{"charges": "+2/+1", "above_valence_band_eV": 0.71, "below_conduction_band_eV": 5.48}, {"charges": "+1/0", "above_valence_band_eV": 1.63, "below_conduction_band_eV": 4.56}, {"charges": "0/-1", "above_valence_band_eV": 1.72, "below_conduction_band_eV": 4.47}, {"charges": "-1/-2", "above_valence_band_eV": 3.02, "below_conduction_band_eV": 3.17}, {"charges": "-2/-4", "above_valence_band_eV": 4.29, "below_conduction_band_eV": 1.9}], "formation_energy_with_fermi_level_at_valence_band_top_eV": {"+2": 2.82, "+1": 3.53, "0": 5.16, "-1": 6.88, "-2": 9.9, "-3": 14.19, "-4": 18.48}, "formation_energy_with_fermi_level_in_mid_gap_eV": 3.71, "growth_for_these_energies": {"favours_the_defect": "most", "chemical_potentials_from_elements_at_0_K_eV": {"Si": -7.27}, "in_equilibrium_with": ["O₂ gas at 1000 K and 1 bar", "solid Sr₂SiO₄ from the Materials Project"]}, "opposite_growth": {"chemical_potentials_from_elements_at_0_K_eV": {"Si": 0.0}, "in_equilibrium_with": ["elemental Si"], "adds_to_formation_energy_eV": 7.27}, "unpaired_electrons": {"+2": 2, "+1": 1, "0": 2, "-1": 1, "-2": 0, "-4": 0}, "capture_of_a_carrier": {"charge_before": -1, "captures": "electron", "zero_phonon_line_eV": 3.17, "relaxation_energy_eV": 1.67, "mean_phonon_energy_meV": 81, "huang_rhys_factor": null, "classical_barrier_to_nonradiative_capture_eV": 0.33, "emission_peak_if_radiative_eV": 1.5, "emission_width_at_300_K_eV": 0.9}}, "ground_state": {"method": "r²SCAN", "program": "our DFT code", "energy_above_hull_meV_per_atom": 16, "magnetic_order": "none"}, "notes_on_the_results": {"notes": ["Charges from +2 to −4 were calculated, in a supercell of 90 atoms whose images lie 11.0 Å apart. There, at one mean-value k-point, away from Γ, VASP relaxed 61 defect structures with PBEsol, and then, with r²SCAN, the best at each charge that the defect held. A relaxation stops, often at its first step in the second functional, once it is predicted to gain under 4 meV more in the first or 8 meV in the second, and that gain is counted. One that runs out of steps may have up to 50 meV left. The size correction (after Kumagai and Oba) uses a static permittivity of 7.7 to 8.3 by axis. Of three sites it is on the one that is lowest at a charge of −4, by 0.55 and 0.89 eV in PBEsol. Its other charges were started only there, and on another site its levels may differ.", "Aligned by the mean electrostatic potential, HSE06's valence-band top lies 0.81 eV below r²SCAN's, and its conduction-band bottom 0.23 eV above r²SCAN's, whose gap is 5.15 eV with the supercell's settings. Unless it is said below, a deep level stays put while those edges move, so its depth changes by that edge's shift.", "The level (−2/−4) takes more than one electron at once, but there the charge −3 lies 0.00 eV higher, so near that a negative U isn't shown.", "At a charge of −4, one Sr atom nearby moves 1.3 Å towards the site, and then has 4 O at 2.25 to 2.63 Å, while one other Sr atom moves 1.0 Å towards the site. At a charge of −2, its 4 nearest O (at first 1.61 to 1.67 Å away) move by up to 0.6 Å outwards and 0.1 Å inwards, and two O have formed a bond of 1.50 Å. At a charge of −1, with one unpaired electron and 94% of the atoms' spin on two O, its 4 nearest O (at first 1.61 to 1.67 Å away) move by up to 0.6 Å outwards and 0.3 Å inwards, and two O have formed a bond of 1.35 Å. At a charge of 0, with two unpaired electrons and 82% of the atoms' spin on three O, one O atom nearby moves 1.1 Å towards the site, and then has 1 O at 1.32 Å, while one other O atom moves 0.6 Å. At a charge of +1, with one unpaired electron and 67% of the atoms' spin on two O, one O atom nearby moves 1.4 Å, into the empty site, and then has 2 O at 1.37 to 1.47 Å.", "At a charge of −1 the defect can capture an electron from the conduction-band bottom, which frees 3.17 eV. The atoms then move, by 4.7 amu^½ Å in mass-weighted distance, and give 1.67 eV to phonons, so the emission peaks at 1.50 eV. Of that relaxation, 0.47 eV is the correction for the cell's size, mostly for the ions' polarisation beyond it. The motion and its forces are only those within the cell. By the forces that set off that motion, the phonons' mean energy is 81 meV, and so the Huang–Rhys factor is 21. That makes the band 0.87 eV wide at half its height in the cold, and 0.90 eV at 300 K. The two states' parabolas cross 0.33 eV up, which is the classical barrier to capture without light. Any error in HSE06's gap passes into these energies. Stiff modes rule the phonons' mean energy, and far softer ones the atoms' motion, so that Huang–Rhys factor can't be trusted. In our tests in GaN, this method's emission peaks were 0.15 to 0.9 eV too low.", "O₂ is taken as no richer than at 1000 K and 1 bar, and all else is at 0 K. With the Fermi level less than 1.57 eV below the conduction-band bottom its energy is below zero, so it would form until it had pushed the Fermi level back.", "The size correction reaches 4.0 eV, so the energy at a charge of −3 and −4 is less sure. The level (+2/+1) lies inside r²SCAN's own valence band, and would leave the gap if it moved with that edge to HSE06's. By this method, the last hole at a charge of +2 is bound hardly more deeply, if at all, than one that traps itself in the perfect crystal, which gains 0.95 eV with its self-interaction avoided. So it may belong or pass to the host, and that charge may not be stable. The charge 0 is stable by only 0.04 eV, which is within this method's error, so it may not be stable at all. Its structure at a charge of +2 isn't described here, and may differ by bonds that are broken or made. Each charge's spin was chosen at a k-point that splits degenerate levels, and in PBEsol unless another came close there, so a higher one may be the true one. Only the nearest neighbours are listed, so longer bonds may be left out. HSE06 often makes so wide a gap too narrow, by a few tenths of an eV or, in the widest, by over 2 eV, so levels may lie further from one edge or both than is given, and one just inside the true gap may be missed. The edges' error also passes into the formation energies of charged states, and of those with a shallow or localised carrier.", "The remaining notes are on the crystal's structure and ground state.", "The crystal lies 16 meV per atom above another structure of this formula, a measured one (COD 2006166) in space group C2/c."]}, "run_times": {"this_property": ["Our DFT code, r²SCAN single point (30 atoms, 24 k-points): 8 s on 16 vCPUs (AMD EPYC).", "Our DFT code, HSE06 single point with band energies (30 atoms, 18 k-points, bands at 3 k-points): 2.3 min on 16 vCPUs (AMD EPYC).", "Our DFT code, r²SCAN single point with band energies (30 atoms, 60 k-points, bands at 4 k-points): 12 s on 16 vCPUs (AMD EPYC).", "Our DFT code, r²SCAN DFPT Γ-point phonons, permittivity and Born charges with their ground state (30 atoms, 24 k-points, further k-points of its own for the field's response): 94 s on 16 vCPUs (AMD EPYC).", "pydefect, finite-size charge corrections, 56 runs: 2 to 4 s each on 4 vCPUs, summing to 2.2 min.", "Its runs, timed or not, include those on the perfect crystal, and any on an element, but not those behind its hull of competing phases."]}}